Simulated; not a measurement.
{"material": "amorphous Si₈₀B₂₀ oxide", "family": "silicate glasses and oxynitrides", "design": {"base": "Si", "second": "B", "second_percent": 20, "third": null, "third_percent": 0, "fourth": null, "fourth_percent": 0, "nitrogen": 0}, "nominal_atomic_percent": {"B": 6.9, "O": 65.52, "Si": 27.59}, "method": "The learned potential PET-MAD-S 1.6 cooled 6 melts of about 100 atoms (starting temperature 4300 to 4500 K) at 120 K/ps, with its pressure corrected to DFT's, to 45% of their starting temperature, and then to 300 K in a few ps. r²SCAN+rVV10 then relaxed each glass's atoms and volume at 0 K. Springs kept the hot anions from pairing. So fast a quench leaves more disorder than a real glass has, and the composition may really crystallise or unmix. VASP then calculated the cells in r²SCAN+rVV10 at one k-point, without spin. A learned potential proposes how the ions follow a strain or a field, and directions in which it slides are pinned. That can leave one cell's modulus a fifth too high. The moduli are Voigt's averages, an upper bound. Neighbours are counted within 1.32 times the cation's usual distance to its three nearest anions, and their means are over the cations. The mean bond length averages each kind of bond's median. The formation energy is from the elements' crystals and molecules, with no correction. The electrons' responses are plain r²SCAN's. The spectrum is of independent electrons on a finer mesh, with the empty bands raised by HSE06's shift. Tauc's line is fitted where α is 30,000 to 200,000 per cm, and no gap is given where it ends well below the cells' lowest transitions. The index is at 633 nm, from ε∞ in a finite field, with that spectrum's dispersion.", "check_against_measurements": {"summary": "Against measurements on dense films and bulk glasses of oxides and oxynitrides, this method's mean error, and its root-mean-square error in a change, were: density 1% low and 5% (45 cases); Young's modulus 18% low and 21% (29 cases); index 1% high and 3% (34 cases); dielectric constant κ 3% low and 37% (76 cases); Tauc gap 13% low and 23% (31 cases, and 1 with no value). Over amorphous materials of all sorts, they were 1% high and 2% for 50 bond lengths, and 1% high and 13% for 53 coordination numbers. No formation energy or thermal conductivity was compared.", "properties": {"density": {"bar": "met", "least_change_taken_as_resolved": "12%"}, "Young's modulus": {"bar": "missed, with an error in a change of 21% (23% among films), against a bar of 11% and 64% for predicting no change", "least_change_taken_as_resolved": "26%"}, "refractive index": {"bar": "missed, with an error in a change of 4.1% among films, against a bar of 3.5% and 19% for predicting no change", "least_change_taken_as_resolved": "7%"}, "dielectric constant κ": {"bar": "missed, with an error in a change of 37% (45% among films), against a bar of 15% and 90% for predicting no change", "least_change_taken_as_resolved": "45%"}, "Tauc gap": {"bar": "missed, with an error in a change of 23%, against a bar of 9% and 39% for predicting no change", "least_change_taken_as_resolved": "26%"}, "mean bond length": {"bar": "missed, with an error in a change of 2.7% among films, against a bar of 2% and 22% for predicting no change", "least_change_taken_as_resolved": "4%"}, "mean coordination number": {"bar": "missed, with an error in a change of 13% (15% among films), against a bar of 10% and 69% for predicting no change", "least_change_taken_as_resolved": "17%"}}}, "density_g_per_cm3": {"mean": 2.117, "standard_error": 0.078, "cells": 6}, "youngs_modulus_gpa": {"mean": 52.419, "standard_error": 2.899, "cells": 6}, "refractive_index": {"mean": 1.464, "standard_error": 0.007, "cells": 4}, "static_dielectric_constant": {"mean": 3.715, "standard_error": 0.085, "cells": 4}, "tauc_gap_ev": {"mean": 8.198, "standard_error": 0.179, "cells": 4}, "mean_coordination": {"mean": 3.803, "standard_error": 0.016, "cells": 6}, "mean_bond_length_angstrom": {"mean": 1.579, "standard_error": 0.002, "cells": 6}, "formation_energy_ev_per_atom": {"mean": -2.88, "standard_error": 0.006, "cells": 6}, "neighbours": {"B": {"O": {"number": 3.0, "median_distance_angstrom": 1.369}}, "O": {"B": {"number": 0.319, "median_distance_angstrom": 1.369}, "Si": {"number": 1.684, "median_distance_angstrom": 1.619}}, "Si": {"O": {"number": 4.006, "median_distance_angstrom": 1.619}}}, "spectrum": {"note": "Near and below the gap it includes the defect states that so fast a quench leaves.", "photon_energy_ev": [7.2, 7.7, 8.2, 8.7, 9.2, 9.7, 10.2, 10.7, 11.2], "epsilon_2": [0.005, 0.015, 0.041, 0.113, 0.286, 0.71, 1.192, 1.358, 1.6]}, "notes_on_the_results": {"remarks": ["HSE06's highest filled and lowest empty levels at Γ, which may be a defect's, lie 5.77, 7.41, 7.11, 7.55 eV apart in the cells. It puts the six levels on each side of the gap 1.15 eV further apart, on average, than r²SCAN does.", "Tauc's line is fitted to the cells' mean r²SCAN spectrum of independent electrons, raised by that much, where α is 30,000 to 200,000 cm⁻¹. α first reaches 10,000 cm⁻¹ at 8.20 eV and 100,000 cm⁻¹ at 9.35 eV.", "The cells' own indices are 1.470, 1.468, 1.475, 1.443, and those cells' mean density is 2.163 g/cm³."]}, "run_times": ["melt and quench on the learned potential PET-MAD-S 1.6 (with VASP's single points, to correct its pressure), 6 runs (96 to 104 atoms): 5,919 to 7,232 s each on 4 vCPUs (AMD EPYC).", "r²SCAN+rVV10 relaxation in VASP, 6 runs (96 to 104 atoms): 268 to 739 s each on 16 vCPUs (AMD EPYC, Intel Xeon).", "r²SCAN response to a field in VASP, 4 runs (96 to 104 atoms): 901 to 1,893 s each on 16 vCPUs (AMD EPYC).", "r²SCAN+rVV10 force constants in VASP, 4 runs (96 to 104 atoms): 588 to 1,192 s each on 16 vCPUs (AMD EPYC).", "r²SCAN+rVV10 elastic constants in VASP, 6 runs (96 to 104 atoms): 375 to 1,231 s each on 16 vCPUs (AMD EPYC).", "HSE06 levels in VASP, 4 runs (96 to 104 atoms): 109 to 190 s each on 16 vCPUs (AMD EPYC).", "r²SCAN optical spectrum in VASP, 4 runs (96 to 104 atoms): 371 to 761 s each on 16 vCPUs (AMD EPYC).", "r²SCAN response to a field in VASP (again, by damped steps, as the Born charges had missed their sum rule), 2 runs (99 to 104 atoms): 1,239 to 1,521 s each on 16 vCPUs (AMD EPYC, Intel Xeon)."]}